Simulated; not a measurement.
{"formula": "Li4CoCrO6", "space_group": "C2", "property": "magnetocrystalline anisotropy and orbital moments", "method": {"name": "r²SCAN with spin–orbit coupling, by second variation with a local stand-in for r²SCAN's exchange–correlation kernel in the spins' response", "program": "dft", "known_error": "Our tests hardly cover such a crystal, and so don't give its error."}, "notes": ["These values belong to the calculated collinear order, which may well not be the real one, and another order would have others.", "Orbital moments are means over a site's atoms, within atomic spheres, in second variation, and positive where parallel to the atom's spin.", "The finest k-mesh has 1,440 points, with 65 empty bands and a smearing of 0.05 eV.", "The anisotropy is for 0 K, and includes the dipolar energy. We haven't tested the orbital moments against measurements.", "An element's sites are numbered as they come in the structure.", "The remaining notes are on the crystal's structure and ground state.", "In our tests on oxides, the gap in r²SCAN with a U missed measured ones by 0.5 eV on average, and was about as often too wide as too narrow.", "r²SCAN+U can choose the wrong magnetic order, or give one to a crystal that really has none."], "caution": "Some of these results are doubtful; see the notes after them.", "structure": {"cell": {"a": 4.949, "b": 8.425, "c": 5.008, "beta": 110.14}, "sites": [["Li", "2a", 0, 0, 0], ["Li", "2a", 0, 0.3183, 0], ["Li", "2a", 0, 0.655, 0], ["Li", "2b", 0, 0.1637, 0.5], ["Co", "2b", 0, 0.4907, 0.5], ["Cr", "2b", 0, 0.8341, 0.5], ["O", "4c", 0.2177, 0.658, 0.7249], ["O", "4c", 0.2461, 0.3411, 0.7273], ["O", "4c", 0.2459, 0.4788, 0.2761]], "relaxed_in": "r²SCAN+U (U = 2.3 eV on Co and 1 eV on Cr)", "starting_structure": "a calculated one from the Open Quantum Materials Database"}, "values": {"anisotropy_constant_MJ_per_m3": 0.12, "anisotropy_energy_meV_per_magnetic_atom": 0.037, "easy_axis": "b", "hard_axis": "[1 0 −0.22]", "direction_is_clear_of_the_known_error": false, "spin_magnetisation_T": 0.36, "orbital_moments_μB": {"spins along b": {"Co": 0.045, "Cr": -0.04, "O2": 0.002}, "spins along [0.53 0 1]": {"Co": 0.039, "Cr": -0.035, "O2": 0.003}}}, "ground_state": {"method": "r²SCAN+U", "program": "dft", "energy_above_hull_meV_per_atom": 61, "magnetic_order": "ferromagnetic", "kind_of_order_is_decided_in_this_method": false}, "notes_on_the_results": {"notes": ["These values may be far off, even in sign, since it is an insulator whose Co has 3 of one spin's d orbitals, and 2 of the other's, over 80% full.", "Spin–orbit coupling is added to the collinear state by second variation. In r²SCAN the spin moments within atomic spheres are Co 0.89, Cr 1.60, O2 0.08, O3 −0.08 μB. This calculation leaves out the U, so its moments and gap differ from the ground state's. The magnetic atoms are taken to be those of Co and Cr. Without spin–orbit coupling, and on a rough k-mesh, the gap is about 0.3 eV.", "The easiest direction comes out as b. Spins along [0.53 0 1] cost 0.0375 meV per magnetic atom more, and along [1 0 −0.22], the hardest, 0.0822. The barrier between the first two is K = 0.122 MJ/m³, to within about 0.005 from the k-points and their smearing. K is less than semilocal functionals usually miss by in an insulator, so which direction is easier isn't settled.", "In meV per magnetic atom, the energy along [0.53 0 1] less that along b is made of +0.0298 from spin–orbit coupling in second variation and +0.0077 from the dipolar fields of every atom's moment, an anion's too (without a sample's shape). Half the change in each element's spin–orbit energy is Li +0.0000, Co +0.0067, Cr +0.0200, O +0.0027. That splits what two elements cause together equally between them, and would add up to the first part if second order were exact.", "The anisotropy field 2|K|/M would be 0.86 T and the hardness 1.10, but no field, magnetic hardness or energy product is given as a value, since K's sign isn't settled.", "The DFT code's own check of how the spins respond is poor here, so second variation may be far off a self-consistent result.", "The remaining notes are on the crystal's structure and ground state.", "The magnetic order is undecided, since the lowest states are too close to rank with confidence."]}, "run_times": {"this_property": ["r²SCAN single point with force-theorem magnetic anisotropy, 2 runs (12 atoms, 180 k-points, spin-polarised): 33 s and 1.9 min (1,440-point k-mesh for the non-self-consistent bands) on 16 vCPUs (Intel Xeon).", "pymatgen, Ewald sums of magnetic dipoles: 1 s on 4 vCPUs (AMD EPYC).", "Together these used 39 vCPU-minutes."]}}